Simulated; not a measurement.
{"formula": "CaRhAs2", "space_group": "I4/mmm", "property": "plasma frequency and Fermi velocity", "method": {"name": "r²SCAN", "program": "The DFT code and BoltzTraP2 26.3.1", "known_error": "In our tests on 28 metals, its plasma frequencies missed the measured ones by 13% in the median and were mostly too high, most of all in the magnets Fe and FeSn, at 1.7 and 2.6 times the measured."}, "notes": ["BoltzTraP2 interpolated the bands from 5928 irreducible k-points. The sums over the Fermi surface are at 300 K, without spin–orbit coupling. The plasma frequency is Drude's, unscreened. All electrons are taken to have one mean free path λ, which isn't calculated. Correlations that make electrons heavier are left out."], "values": {"plasma_frequency_eV": 4.92, "rms_fermi_velocity_1e5_m_per_s": 7.0, "resistivity_times_mean_free_path_1e-16_ohm_m2": 17.2, "lowest_plasma_frequency_eV": 1.52, "highest_plasma_frequency_eV": 5.92, "resistivity_times_mean_free_path_along_best_axis_1e-16_ohm_m2": 12.2, "resistivity_times_mean_free_path_along_worst_axis_1e-16_ohm_m2": 104}, "structure": {"cell": {"a": 4.008, "c": 19.992}, "sites": [["Ca", "4e", 0, 0, 0.1112], ["Rh", "4d", 0, 0.5, 0.25], ["As", "4c", 0, 0.5, 0], ["As", "4e", 0, 0, 0.3205]], "relaxed_in": "r²SCAN", "starting_structure": "a calculated one from the Alexandria database"}, "ground_state": {"method": "r²SCAN", "program": "dft", "energy_above_hull_meV_per_atom": 70, "magnetic_order": "none"}, "notes_on_the_results": {"notes": ["The plasma frequency is 5.92 eV in the ab plane and 1.52 along c, with a root mean square of 4.92. On their own k-mesh, these sums have 0.38 states per eV and atom at the Fermi level.", "The resistivity times λ is 12.2 × 10⁻¹⁶ Ω m² in the ab plane and 104 along c, with a harmonic mean of 17.2.", "The remaining notes are on the crystal's structure and ground state.", "Another structure of this formula, one from Alexandria in space group Pnma, lies 17 meV per atom below the crystal."]}, "run_times": {"this_property": ["r²SCAN single point with band energies (8 atoms, 288 k-points, bands at 60 k-points): 21 s on 4 vCPUs (Intel Xeon).", "r²SCAN single point with band energies, 14 runs (8 atoms, 288 k-points): from 6 s (bands at 157 k-points) to 46 s (bands at 1,482 k-points) on 16 vCPUs, summing to 5.2 min.", "BoltzTraP2, band interpolation and Boltzmann transport, 5 runs (8 atoms, 5 bands): from 3 s (60 irreducible k-points) to 33 s (2,044 irreducible k-points) on 4 vCPUs (Intel Xeon), summing to 56 s.", "BoltzTraP2, band interpolation and Boltzmann transport (8 atoms, 5 bands, 5,928 irreducible k-points): 2.8 min on 32 vCPUs (AMD EPYC).", "Together these used 2.9 vCPU-hours."]}}